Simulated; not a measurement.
{"formula": "Pd2PtGe4", "space_group": "C2/m", "property": "relaxed structure and formation energy", "method": {"name": "r²SCAN", "program": "dft", "known_error": "On alloys and other crystals with few anions or none in our tests, it missed measured formation enthalpies by 0.05 eV per atom and volumes by 1.5% on average. Its competing phases and elements may have used any of our builds. Put on one zero, their energies agreed within 0.13 meV per atom in nine of ten, but about one magnetic run in fifty ended in another state."}, "notes": ["A learned potential took the relaxation's first steps, and DFT finished it. No distortion of lower symmetry was looked for, except any that an order of spins or orbitals brings, so the crystal may be unstable against one.", "The values with spin–orbit coupling rest on a further run, with no atom moved. All the others leave it out.", "The hull is built from a list of measured and predicted phases of these elements, in the same method. Most of those were relaxed by a learned potential and then loosely by DFT, which in a few left the potential's cell as it was.", "In our tests the cohesive energies of 22 transition metals missed by 0.4 eV per atom on average, and a compound carries its elements' errors in proportion.", "The states at the Fermi level are averaged over about 0.1 eV.", "A label such as Ge1 counts that element's sites, in the structure's order.", "The formation energy is relative to fcc Pd (ferromagnetic in r²SCAN, unlike the real metal; the moments lower that metal by about 10 meV per Pd atom), fcc Pt and diamond Ge.", "Our list of phases has no other structure of this formula, so none was compared."], "values": {"formation_energy_eV_per_atom": -0.319, "energy_above_hull_meV_per_atom": 66, "cohesive_energy_eV_per_atom": 4.52, "band_gap_eV": 0.0, "states_at_fermi_level_per_eV_per_atom": 0.34, "unenhanced_sommerfeld_coefficient_mJ_per_K2_per_mol_of_atoms": 0.8, "density_g_per_cm3": 9.67, "volume_Å3_per_atom": 17.13, "magnetic_order": "none", "formation_energy_with_spin_orbit_eV_per_atom": -0.31, "band_gap_with_spin_orbit_eV": 0.0, "states_at_fermi_level_with_spin_orbit_per_eV_per_atom": 0.34, "dimensions_of_bonding": 3, "is_polar": false, "nearest_neighbours_Å": {"Ge–Ge": 2.49, "Pd–Ge": 2.52, "Pt–Ge": 2.53}, "neighbours": {"Pd": "6 Ge (3 at 2.52, 1 at 2.60 and 2 at 2.66 Å), 1 Pt at 2.93 Å and 2 Pd at 3.01 Å", "Pt": "6 Ge (4 at 2.53 and 2 at 2.54 Å) and 2 Pd at 2.93 Å", "Ge1": "1 Ge at 2.49 Å, 3 Pd (2 at 2.52 and 1 at 2.60 Å) and 1 Pt at 2.54 Å", "Ge2": "3 Pd (1 at 2.52 and 2 at 2.66 Å), 2 Pt at 2.53 Å and 2 Ge at 3.00 Å"}, "shortest_distances_of_other_pairs_Å": {"Pt–Pt": 3.45}, "lowest_mixture_of_other_formulas": [{"formula": "PdGe", "space_group": "Pnma", "share_of_atoms": 0.571, "formation_energy_eV_per_atom": -0.418, "structure_is_from": "the Materials Project"}, {"formula": "Pt2Ge3", "space_group": "Pnma", "share_of_atoms": 0.357, "formation_energy_eV_per_atom": -0.408, "structure_is_from": "the Materials Project"}, {"formula": "Ge", "share_of_atoms": 0.071}], "energy_above_that_mixture_meV_per_atom": 66}, "structure": {"cell": {"a": 12.24, "b": 3.447, "c": 6.307, "beta": 115.7}, "sites": [["Pd", "4i", 0.2599, 0, 0.3133], ["Pt", "2a", 0, 0, 0], ["Ge", "4i", 0.0862, 0, 0.4453], ["Ge", "4i", 0.3566, 0, 0.0333]], "relaxed_in": "r²SCAN", "before_relaxation": {"source": "a calculated one from the Alexandria database", "space_group": "C2/m", "cell": {"a": 12.444, "b": 3.442, "c": 6.363, "beta": 115.64}, "sites": [["Pd", "4i", 0.2596, 0, 0.314], ["Pt", "2a", 0, 0, 0], ["Ge", "4i", 0.0861, 0, 0.4445], ["Ge", "4i", 0.3571, 0, 0.0364]]}}, "notes_on_the_results": {"notes": ["No lower state came from starting with parallel spins."]}, "run_times": {"relaxation_and_ground_state": ["The learned potential PET-MAD, first guess at the structure, which DFT may not use (7 atoms): 17 s on 4 vCPUs (AMD EPYC).", "r²SCAN single point, 4 runs (7 atoms): from 14 s (288 k-points, light settings) to 24 s (288 k-points, spin-polarised, light settings) on 4 vCPUs (Intel Xeon), summing to 77 s.", "r²SCAN single point (7 atoms, 768 k-points): 11 s on 16 vCPUs (Intel Xeon).", "r²SCAN relaxation (7 atoms, 324 k-points, 6 steps): 11 s on 16 vCPUs (Intel Xeon).", "r²SCAN single point with band energies (7 atoms, 384 k-points, bands at 497 k-points): 41 s on 16 vCPUs (Intel Xeon).", "r²SCAN single point with density of states (7 atoms, 225 k-points, 1,800-point k-mesh for the density of states): 19 s on 16 vCPUs (AMD EPYC).", "r²SCAN+SOC single point with density of states (7 atoms, 225 k-points, 1,800-point k-mesh for the density of states): 46 s on 16 vCPUs (Intel Xeon).", "Together these used 40 vCPU-minutes."]}}